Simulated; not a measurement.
{"formula": "C4H8Li2O8", "space_group": "P-1", "property": "band gap", "method": {"name": "HSE06, without phonons or spin–orbit coupling, but for the values that name the coupling", "program": "dft"}, "notes": ["Coordinates of k are in the reciprocal axes of the conventional cell."], "structure": {"cell": {"a": 6.07, "b": 7.18, "c": 8.918, "alpha": 103.93, "beta": 91.16, "gamma": 100.55}, "sites": [["Li", "2i", 0.1472, 0.3957, 0.395], ["Li", "2i", 0.1608, 0.0025, 0.7727], ["H", "2i", 0.0984, 0.2337, 0.1085], ["H", "2i", 0.1371, 0.7062, 0.8523], ["H", "2i", 0.1344, 0.5829, 0.1282], ["H", "2i", 0.2226, 0.1633, 0.5191], ["H", "2i", 0.2565, 0.9187, 0.1267], ["H", "2i", 0.4497, 0.3071, 0.5526], ["H", "2i", 0.4684, 0.4872, 0.1985], ["H", "2i", 0.4582, 0.0728, 0.3495], ["C", "2i", 0.1028, 0.7469, 0.3566], ["C", "2i", 0.2496, 0.6754, 0.2253], ["C", "2i", 0.3807, 0.8447, 0.1669], ["C", "2i", 0.4948, 0.2369, 0.9741], ["O", "2i", 0.0096, 0.1282, 0.6586], ["O", "2i", 0.0128, 0.7554, 0.812], ["O", "2i", 0.1002, 0.6702, 0.4693], ["O", "2i", 0.2851, 0.1837, 0.9679], ["O", "2i", 0.3381, 0.2349, 0.4668], ["O", "2i", 0.3872, 0.5641, 0.2811], ["O", "2i", 0.3858, 0.6446, 0.9132], ["O", "2i", 0.4654, 0.0236, 0.7185]], "relaxed_in": "r²SCAN+rVV10", "starting_structure": "a measured one from the Crystallography Open Database"}, "values": {"band_gap_eV": 6.45, "gap_type": "indirect, but nearly direct", "valence_top_at": "Γ", "conduction_bottom_at": "zone-boundary point k = (0, 0.5, 0)", "least_direct_gap_eV": 6.46, "least_direct_gap_at": "Γ", "band_gap_with_spin_orbit_eV": 6.45}, "ground_state": {"method": "r²SCAN+rVV10", "program": "dft", "energy_above_hull_meV_per_atom": 91, "band_gap_eV": 5.14, "magnetic_order": "none"}, "notes_on_the_results": {"notes": ["Spin–orbit coupling doesn't change the gap in r²SCAN on this structure, and so is taken not to change HSE06's."], "on_the_method": {"known_error": "In our tests on 19 crystals other than halides to which it gave over 6 eV, HSE06 missed the measured gap, mostly an edge of absorption, by 0.65 eV on average, and was usually too narrow."}}, "run_times": {"this_property": ["HSE06 single point with band energies (44 atoms, 18 k-points, bands at 7 k-points): 32 s on 16 vCPUs (AMD EPYC).", "r²SCAN single point, 2 runs (44 atoms): 9 s (36 k-points) and 15 s (120 k-points) on 16 vCPUs (AMD EPYC).", "r²SCAN single point with band energies, 3 runs (44 atoms, 36 k-points): from 9 s (bands at 15 k-points) to 19 s (bands at 103 k-points) on 16 vCPUs (AMD EPYC), summing to 41 s.", "r²SCAN+SOC single point with band energies (44 atoms, 36 k-points, with a search for the band edges over many further k-points): 22 s on 16 vCPUs (AMD EPYC).", "Together these used 32 vCPU-minutes.", "Of these, the runs added for a study of the band edges with spin–orbit coupling (methods run: r²SCAN, r²SCAN+SOC) used 23 vCPU-minutes.", "A calculation may also rest on runs that weren't added for it."]}}